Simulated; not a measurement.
{"formula": "Ba3CaMo2O9", "space_group": "C2", "property": "lattice thermal conductivity", "of": {"temperature_K": 600}, "method": {"name": "the phonons' Boltzmann equation with three-phonon, four-phonon and isotope scattering but none by spins, and wave-like tunnelling between branches, on forces from r²SCAN+U", "program": "The DFT code, phono3py 4.13 and FourPhonon 1.3, with our own scripts for the force constants", "known_error": "In our test of r²SCAN near 300 K on 7 crystals with such strongly damped phonons, it was typically a factor of 1.4 from the measured value, and mostly too low. None of those was a metal or a magnet, or held hydrogen."}, "notes": ["The crystal is taken as perfectly ordered, and any mixing of its elements on one kind of site, as in a solid solution, would usually lower the conductivity, and greatly if their masses differ widely.", "The conductivity is a mean over directions, for the perfect lattice as it is at 0 K, whether or not that survives to this temperature.", "The force constants were fitted to the forces in 70 randomly displaced supercells, with Born charges found by perturbation theory with PBEsol+U, on the crystal as relaxed in that, with a U of 4.38 eV on Mo.", "The forces are those of the antiferromagnetic state that was calculated, at 0 K. Heat that the spins carry is left out, and so is their scattering of phonons. That scattering would lower the lattice's part, above all where the spins are disordered. In our test at 300 K, MnF₂, MnO and MnTe, and NiO and Fe₂O₃ with a U, came out at 0.7 to 1.4 times their measured conductivities, but Cr₂O₃ at 3.4 times.", "The strongest bonds set the cubic forces' share, which says little of a loosely held atom.", "The carriers' medians are weighted by the heat that each mode carries, and that of the free path needn't be the product of the other two. These medians follow whichever modes still carry the heat, so more scattering can raise them.", "Branches are counted from the lowest at each wavevector.", "The phonons' mesh has 490 wavevectors, and a listed mode's share of the heat is that of all its equivalent wavevectors together. The modes nearest Γ also stand for the longer waves that the mesh misses, so their shares, and those of the lowest frequencies, depend on the mesh. The four-phonon rates are sampled at random, so the lifetime and share of a mode that is scattered mostly that way can be far off.", "Tunnelling between branches is in the conductivity, and is left out of the shares of the heat and of the medians.", "An element's sites are numbered in the order in which the structure lists them.", "The heat capacity and the diffusivity too are the vibrations' alone.", "Wavevectors q are in the reciprocal axes of the conventional cell.", "The remaining notes are on the crystal's structure and ground state.", "The gap in r²SCAN+U may be too narrow, but a U on Mo or W can also open a gap in a crystal that is really a metal.", "r²SCAN+U can choose the wrong magnetic order, or give one to a crystal that really has none.", "A U can give moments to a compound with one d electron that really has none, as it does the metal SrVO₃, and VO₂, whose ions really pair.", "With a U, an order of the d orbitals can distort a crystal far more than it really does."], "caution": "Some of these results are doubtful; see the notes after them.", "structure": {"cell": {"a": 10.27, "b": 5.846, "c": 7.241, "beta": 90.74}, "sites": [["Ba", "2a", 0, 0, 0], ["Ba", "4c", 0.1671, 0.4936, 0.3319], ["Ca", "2b", 0, 0.996, 0.5], ["Mo", "4c", 0.1653, 0.4944, 0.8327], ["O", "2a", 0, 0.5008, 0], ["O", "4c", 0.0874, 0.263, 0.6848], ["O", "4c", 0.0919, 0.7333, 0.6954], ["O", "4c", 0.1796, 0.9895, 0.3193], ["O", "4c", 0.2452, 0.2808, 0.0043]], "relaxed_in": "r²SCAN+U (U = 2.7 eV on Mo)", "starting_structure": "a calculated one from the Alexandria database"}, "values": {"conductivity_W_per_m_K": 1.5, "conductivity_by_axis_W_per_m_K": {"a": 1.5, "b": 1.7, "c": 1.4}, "principal_conductivities_W_per_m_K": [1.4, 1.5, 1.7], "isotopically_pure_conductivity_W_per_m_K": 1.6, "conductivity_in_100_nm_grains_W_per_m_K": 1.4, "conductivity_by_axis_within_one_100_nm_grain_W_per_m_K": {"a": 1.4, "b": 1.6, "c": 1.4}, "frequency_below_which_heat_is_carried_in_100_nm_grains_cm-1": {"50%": 63, "90%": 319}, "percent_of_heat_by_the_lowest_three_branches_in_100_nm_grains": 57, "lattice_thermal_diffusivity_mm2_per_s": 0.57, "isochoric_heat_capacity_MJ_per_m3_K": 2.7, "heat_carriers": {"median_free_path_nm": 7.0, "median_speed_km_per_s": 2.6, "median_lifetime_ps": 2.5, "percent_of_heat_capacity_that_carries_half_the_heat": 0.58}, "frequency_below_which_heat_is_carried_cm-1": {"50%": 59, "90%": 297}, "percent_of_heat_by_frequency_cm-1": {"0 to 50": 41, "50 to 100": 25, "100 to 150": 11, "150 to 200": 6, "200 to 250": 3, "250 to 300": 3, "300 to 350": 3, "350 to 400": 2, "over 400": 5}, "percent_of_heat_by_branch": {"1": 20, "2": 21, "3": 21, "4": 1, "5": 1, "6": 1, "7 to 45": 35}, "modes_that_carry_the_most_heat": [{"branch": 3, "at": "q = (1/5, 0, 0)", "equivalent_wavevectors": 2, "frequency_cm-1": 38, "speed_km_per_s": 5.5, "lifetime_ps": 11, "percent_of_heat": 4.5}, {"branch": 3, "at": "q = (0, 1/7, 0)", "equivalent_wavevectors": 2, "frequency_cm-1": 47, "speed_km_per_s": 5.4, "lifetime_ps": 6.2, "percent_of_heat": 3.4}, {"branch": 3, "at": "q = (0, 0, 1/7)", "equivalent_wavevectors": 2, "frequency_cm-1": 37, "speed_km_per_s": 5.3, "lifetime_ps": 7.5, "percent_of_heat": 3.0}, {"branch": 3, "at": "q = (1/5, 1/7, 0)", "equivalent_wavevectors": 4, "frequency_cm-1": 59, "speed_km_per_s": 4.8, "lifetime_ps": 4.2, "percent_of_heat": 2.9}, {"branch": 1, "at": "q = (0, 1/7, 0)", "equivalent_wavevectors": 2, "frequency_cm-1": 26, "speed_km_per_s": 3.1, "lifetime_ps": 11, "percent_of_heat": 2.2}, {"branch": 3, "at": "q = (0, 1/7, 1/7)", "equivalent_wavevectors": 4, "frequency_cm-1": 59, "speed_km_per_s": 4.6, "lifetime_ps": 3.0, "percent_of_heat": 1.9}, {"branch": 1, "at": "q = (1/5, 0, 0)", "equivalent_wavevectors": 2, "frequency_cm-1": 21, "speed_km_per_s": 3.6, "lifetime_ps": 10, "percent_of_heat": 1.9}, {"branch": 2, "at": "q = (0, 1/7, 0)", "equivalent_wavevectors": 2, "frequency_cm-1": 29, "speed_km_per_s": 3.2, "lifetime_ps": 9.0, "percent_of_heat": 1.8}], "heat_capacity_weighted_anharmonic_linewidth_percent_of_frequency": 7.0, "cubic_forces_at_classical_thermal_displacements_percent_of_harmonic": 24, "four_phonon_percent_of_heat_carrying_phonons_scattering": 17, "tunnelling_percent_of_conductivity": 42}, "ground_state": {"method": "r²SCAN+U", "program": "dft", "energy_above_hull_meV_per_atom": 10, "magnetic_order": "antiferromagnetic"}, "notes_on_the_results": {"notes": ["Those differ slightly, which adds to the error of any difference between the runs, and can by itself fail a check.", "The direction of the lowest principal value lies 32° from c.", "The conductivity would be 13% higher without four-phonon scattering, and 1% lower in the relaxation-time approximation.", "Our own correction for the longest sound waves, which phono3py's mesh samples poorly, gives 9% of the conductivity.", "The grains' walls are taken to scatter every phonon. The conductivity in grains includes 0.65 W/(m K) of tunnelling, which was calculated again with the walls' scattering added to the modes' widths. The values by axis within one grain include tunnelling.", "Tunnelling isn't calculated again for the mean values without four-phonon scattering and with one isotope of each element, but is held at 0.65 W/(m K).", "By the fitted force constants, the lowest optical mode at Γ is 82 cm⁻¹, moving the atoms mostly along c, with 92% of its kinetic energy on Ba (92% on Ba2); and the lowest mode of the waves that double the cell, at q = (0, 0, 1/2), is 52 cm⁻¹, with 73% of its kinetic energy on O (27% on O4 and 19% on O2) and 18% on Ba. A mode can be low because its atoms are heavy, so these shares needn't show which atom is held most loosely. But a separate calculation by frozen waves gave 31 cm⁻¹ for the lowest mode of the waves that double the cell. So at least one of the two calculations is off there, and the conductivity may be too.", "At 600 K its phonons are strongly damped. Heat then also shifts their frequencies, which is left out, and can change the value by a third or more.", "A separate calculation of its harmonic spectrum, by frozen waves, found no imaginary mode at its own wavevectors.", "The remaining notes are on the crystal's structure and ground state.", "The crystal's relaxation began in space group P-3m1 with 15 atoms in the primitive cell, and didn't keep that symmetry."]}, "run_times": {"this_property": ["Drawing of randomly displaced supercells: 4 s on 4 vCPUs (AMD EPYC).", "r²SCAN+U single point, 71 runs (spin-polarised): from 48 s (90 atoms, 6 k-points) to 10 min (150 atoms, 12 k-points) on 16 vCPUs (AMD EPYC), summing to 2.9 h.", "r²SCAN+U single point, 3 runs (150 atoms, spin-polarised): from 13 min (4 k-points) to 22 min (6 k-points) on 16 vCPUs (AMD EPYC), summing to 50 min.", "PBEsol+U single point, 2 runs (30 atoms, 24 k-points, spin-polarised): 32 to 37 s each on 4 vCPUs (AMD EPYC).", "PBEsol+U single point, 2 runs (30 atoms, spin-polarised): 25 s (90 k-points) and 32 s (128 k-points) on 16 vCPUs (AMD EPYC).", "PBEsol+U search for the lowest filling of the orbitals (30 atoms, 8 k-points, spin-polarised, light settings): 2.1 min on 4 vCPUs (AMD EPYC).", "PBEsol+U relaxation (30 atoms, 48 k-points, spin-polarised, 9 steps): 47 s on 16 vCPUs (AMD EPYC).", "PBEsol+U single point with band energies, 3 runs (30 atoms, 90 k-points, spin-polarised): from 42 s (bands at 20 k-points) to 91 s (bands at 119 k-points) on 16 vCPUs (AMD EPYC), summing to 3.0 min.", "PBEsol+U DFPT permittivity and Born charges with their ground state (30 atoms, 60 k-points, further k-points of its own for the field's response, spin-polarised): 3.4 min on 16 vCPUs (AMD EPYC).", "phono3py and FourPhonon, phonon Boltzmann transport with three-phonon scattering and randomly sampled four-phonon processes, after a fit of force constants to given forces (15 atoms, 490 three-phonon q-points): 7.1 min on 16 vCPUs (Intel Xeon).", "Together these used 64 vCPU-hours."]}}